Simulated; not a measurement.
{"material": "Si₀.₆₂₅Ge₀.₃₇₅/Si₀.₁₈₇₅Ge₀.₈₁₂₅ on Si₀.₇₅Ge₀.₂₅(001)", "family": "junctions of silicon, germanium and tin", "design": {"substrate": "Si0.75Ge0.25", "face": "001", "first": "Si0.625Ge0.375", "second": "Si0.1875Ge0.8125"}, "junction": "Si₀.₆₂₅Ge₀.₃₇₅/Si₀.₁₈₇₅Ge₀.₈₁₂₅ on Si₀.₇₅Ge₀.₂₅(001)", "substrate": "Si0.75Ge0.25", "face": "001", "method": "VASP. Each layer is strained to the substrate's lattice and relaxed in r²SCAN+rVV10. Its band edges are HSE06's, plus the shift that spin–orbit coupling gives the valence edge in r²SCAN. A superlattice of the two, relaxed in r²SCAN, lines them up. An alloy's conduction edge is the centre of its lowest unfolded valley. Its valence edge comes from the centre of its cell's three top levels, split again by the standard three-band formula, with its parents' calculated splitting under this strain and the cell's own strength of spin–orbit coupling.", "check_against_measurements": {"summary": "Against 19 measured junctions on (001), the barrier for holes missed by 0.10 eV on average, which passed narrowly. Most were measured by only one laboratory each, 17 have pure silicon as one side, and only three differ in tin, by up to 10%. The four barriers for electrons all join silicon to alloys with at most 35% germanium, so those in germanium-rich or tin alloys are unchecked, as are junctions of germanium with its tin alloys, the (110) face and the gaps.", "properties": {"barrier for holes": {"bar": "met", "least_change_taken_as_resolved": "0.2 eV"}, "barrier for electrons": {"bar": "missed, with only four measured junctions against the six needed, though those were 0.05 eV off on average", "least_change_taken_as_resolved": "0.2 eV"}}}, "limits": "The atoms are at rest and the interfaces abrupt. Each layer is taken as coherent and uniform, whether or not it could be grown so. This method's gaps are mostly too small, by up to about 0.3 eV in cubic III–V compounds, 0.5 in cubic II–VI ones and 0.9 in ZnO, so it can close a narrow gap that is really open. Against the centre of the top levels in cells of 256 atoms, in r²SCAN without spin–orbit coupling, an alloy's valence edge was mostly within 0.04 eV, but up to 0.12 too low in alloys of very unlike anions, whose highest, partly localised level lay up to 0.18 above it. The small cell also mixes the valleys, so the conduction edge can lie 0.3 eV above the cell's lowest level, and is then uncertain by about 0.1.", "definition": "A barrier is the step in energy that a carrier meets in passing from the first layer into the second, as the mean of the superlattice's two interfaces. For electrons it is the second layer's conduction edge less the first's, and for holes the first layer's valence edge less the second's.", "barriers_eV": {"HSE06": {"electrons": 0.174, "holes": -0.424}, "HSE06 with spin–orbit coupling": {"electrons": 0.174, "holes": -0.458}}, "alignment_as_calculated": "of type II, with electrons in the first layer and holes in the second, whose edges lie 0.52 eV apart, though its smaller barrier is near enough to zero for the method's error to change the type", "first_layer": {"material": "Si0.625Ge0.375", "cell": "one special quasirandom structure of 32 atoms", "unstrained_a_by_Vegards_law_A": 5.514, "mean_strain_in_plane_percent": -0.51, "strain_along_growth_axis_percent": 0.14, "mean_tensile_stress_in_plane_GPa": -0.6, "mean_bond_lengths_A": {"Ge–Ge": 2.43, "Si–Ge": 2.389, "Si–Si": 2.354}, "band_gap_eV": {"HSE06": 1.025, "HSE06 with spin–orbit coupling": 0.976}, "HSE06_valleys_above_conduction_edge_eV": {"Δ": [0.0, 0.0, 0.03], "X": [0.14, 0.11, 0.13], "L": [0.64, 0.65, 0.64, 0.64], "Γ": [1.9]}, "splitting_of_top_two_valence_bands_from_its_parents_under_this_strain_eV": 0.04, "small_cells_own_highest_level_above_the_valence_edge_eV": -0.001, "structure_before_relaxing": {"cell_A": [[7.758, 0.0, 0.0], [0.0, 7.758, 0.0], [0.0, 0.0, 11.081]], "symbols": ["Si", "Si", "Si", "Si", "Si", "Si", "Si", "Ge", "Si", "Si", "Si", "Si", "Si", "Si", "Ge", "Ge", "Ge", "Si", "Si", "Si", "Ge", "Si", "Ge", "Ge", "Ge", "Ge", "Ge", "Si", "Ge", "Ge", "Si", "Si"], "positions_A": [[0.0, 0.0, 0.693], [1.94, 0.0, 2.078], [1.94, 1.94, 3.463], [0.0, 1.94, 4.848], [0.0, 0.0, 6.233], [1.94, 0.0, 7.618], [1.94, 1.94, 9.003], [0.0, 1.94, 10.388], [0.0, 3.879, 0.693], [1.94, 3.879, 2.078], [1.94, 5.819, 3.463], [0.0, 5.819, 4.848], [0.0, 3.879, 6.233], [1.94, 3.879, 7.618], [1.94, 5.819, 9.003], [0.0, 5.819, 10.388], [3.879, 0.0, 0.693], [5.819, 0.0, 2.078], [5.819, 1.94, 3.463], [3.879, 1.94, 4.848], [3.879, 0.0, 6.233], [5.819, 0.0, 7.618], [5.819, 1.94, 9.003], [3.879, 1.94, 10.388], [3.879, 3.879, 0.693], [5.819, 3.879, 2.078], [5.819, 5.819, 3.463], [3.879, 5.819, 4.848], [3.879, 3.879, 6.233], [5.819, 3.879, 7.618], [5.819, 5.819, 9.003], [3.879, 5.819, 10.388]]}, "structure_after_relaxing": {"cell_A": [[7.758, 0.0, 0.0], [0.0, 7.758, 0.0], [0.0, 0.0, 11.044]], "symbols": ["Si", "Si", "Si", "Si", "Si", "Si", "Si", "Ge", "Si", "Si", "Si", "Si", "Si", "Si", "Ge", "Ge", "Ge", "Si", "Si", "Si", "Ge", "Si", "Ge", "Ge", "Ge", "Ge", "Ge", "Si", "Ge", "Ge", "Si", "Si"], "positions_A": [[0.009, 0.004, 0.742], [1.916, -0.007, 2.106], [1.929, 1.935, 3.45], [0.004, 1.931, 4.838], [0.008, -0.002, 6.209], [1.914, 0.023, 7.577], [1.923, 1.935, 8.926], [0.039, 1.933, 10.383], [0.029, 3.877, 0.716], [1.915, 3.886, 2.106], [1.925, 5.823, 3.456], [0.036, 5.825, 4.859], [0.028, 3.879, 6.182], [1.913, 3.855, 7.576], [1.949, 5.822, 8.947], [-0.018, 5.827, 10.388], [3.873, -0.022, 0.721], [5.844, 0.025, 2.086], [5.829, 1.915, 3.477], [3.876, 1.93, 4.786], [3.872, 0.003, 6.202], [5.844, -0.029, 7.573], [5.835, 1.914, 8.953], [3.842, 1.932, 10.324], [3.849, 3.903, 0.692], [5.844, 3.853, 2.086], [5.833, 5.845, 3.484], [3.844, 5.826, 4.806], [3.848, 3.874, 6.173], [5.844, 3.91, 7.571], [5.81, 5.844, 8.975], [3.895, 5.829, 10.332]]}}, "second_layer": {"material": "Si0.1875Ge0.8125", "cell": "one special quasirandom structure of 32 atoms", "unstrained_a_by_Vegards_law_A": 5.609, "mean_strain_in_plane_percent": -2.19, "strain_along_growth_axis_percent": 1.46, "mean_tensile_stress_in_plane_GPa": -3.5, "mean_bond_lengths_A": {"Ge–Ge": 2.42, "Si–Ge": 2.382, "Si–Si": 2.344}, "band_gap_eV": {"HSE06": 0.775, "HSE06 with spin–orbit coupling": 0.692}, "HSE06_valleys_above_conduction_edge_eV": {"Δ": [0.0, 0.0, 0.33], "X": [0.15, 0.14, 0.42], "L": [0.21, 0.23, 0.23, 0.22], "Γ": [0.89]}, "splitting_of_top_two_valence_bands_from_its_parents_under_this_strain_eV": 0.119, "small_cells_own_highest_level_above_the_valence_edge_eV": -0.002, "structure_before_relaxing": {"cell_A": [[7.758, 0.0, 0.0], [0.0, 7.758, 0.0], [0.0, 0.0, 11.454]], "symbols": ["Ge", "Ge", "Si", "Ge", "Si", "Ge", "Ge", "Ge", "Ge", "Ge", "Ge", "Ge", "Si", "Ge", "Ge", "Ge", "Ge", "Si", "Ge", "Ge", "Ge", "Ge", "Ge", "Ge", "Ge", "Ge", "Si", "Ge", "Ge", "Si", "Ge", "Ge"], "positions_A": [[0.0, 0.0, 0.716], [1.94, 0.0, 2.148], [1.94, 1.94, 3.579], [0.0, 1.94, 5.011], [0.0, 0.0, 6.443], [1.94, 0.0, 7.875], [1.94, 1.94, 9.307], [0.0, 1.94, 10.738], [0.0, 3.879, 0.716], [1.94, 3.879, 2.148], [1.94, 5.819, 3.579], [0.0, 5.819, 5.011], [0.0, 3.879, 6.443], [1.94, 3.879, 7.875], [1.94, 5.819, 9.307], [0.0, 5.819, 10.738], [3.879, 0.0, 0.716], [5.819, 0.0, 2.148], [5.819, 1.94, 3.579], [3.879, 1.94, 5.011], [3.879, 0.0, 6.443], [5.819, 0.0, 7.875], [5.819, 1.94, 9.307], [3.879, 1.94, 10.738], [3.879, 3.879, 0.716], [5.819, 3.879, 2.148], [5.819, 5.819, 3.579], [3.879, 5.819, 5.011], [3.879, 3.879, 6.443], [5.819, 3.879, 7.875], [5.819, 5.819, 9.307], [3.879, 5.819, 10.738]]}, "structure_after_relaxing": {"cell_A": [[7.758, 0.0, 0.0], [0.0, 7.758, 0.0], [0.0, 0.0, 11.382]], "symbols": ["Ge", "Ge", "Si", "Ge", "Si", "Ge", "Ge", "Ge", "Ge", "Ge", "Ge", "Ge", "Si", "Ge", "Ge", "Ge", "Ge", "Si", "Ge", "Ge", "Ge", "Ge", "Ge", "Ge", "Ge", "Ge", "Si", "Ge", "Ge", "Si", "Ge", "Ge"], "positions_A": [[-0.031, -0.001, 0.74], [1.935, 0.026, 2.163], [1.929, 1.944, 3.576], [0.017, 1.941, 5.004], [-0.001, 0.001, 6.389], [1.912, -0.004, 7.796], [1.933, 1.935, 9.243], [-0.012, 1.938, 10.676], [-0.0, 3.879, 0.72], [1.934, 3.852, 2.162], [1.931, 5.815, 3.575], [-0.035, 5.819, 5.004], [-0.028, 3.88, 6.406], [1.914, 3.883, 7.798], [1.933, 5.823, 9.243], [-0.004, 5.82, 10.675], [3.91, -0.001, 0.742], [5.824, -0.025, 2.162], [5.827, 1.914, 3.547], [3.86, 1.941, 4.956], [3.879, 0.001, 6.39], [5.845, 0.005, 7.797], [5.826, 1.966, 9.214], [3.892, 1.937, 10.666], [3.879, 3.879, 0.722], [5.824, 3.906, 2.162], [5.829, 5.843, 3.549], [3.913, 5.819, 4.956], [3.91, 3.879, 6.406], [5.845, 3.875, 7.799], [5.826, 5.793, 9.214], [3.883, 5.82, 10.666]]}}, "superlattice_before_relaxing": {"cell_A": [[7.758, 0.0, 0.0], [0.0, 7.758, 0.0], [0.0, 0.0, 33.639]], "symbols": ["Si", "Si", "Si", "Si", "Si", "Si", "Si", "Ge", "Si", "Si", "Si", "Si", "Si", "Si", "Ge", "Ge", "Ge", "Si", "Si", "Si", "Ge", "Si", "Ge", "Ge", "Ge", "Ge", "Ge", "Si", "Ge", "Ge", "Si", "Si", "Si", "Si", "Si", "Si", "Si", "Si", "Si", "Si", "Ge", "Si", "Si", "Si", "Ge", "Ge", "Ge", "Si", "Ge", "Ge", "Si", "Ge", "Si", "Ge", "Ge", "Ge", "Ge", "Ge", "Ge", "Ge", "Si", "Ge", "Ge", "Ge", "Ge", "Si", "Ge", "Ge", "Ge", "Ge", "Ge", "Ge", "Ge", "Ge", "Si", "Ge", "Ge", "Si", "Ge", "Ge", "Ge", "Ge", "Si", "Ge", "Ge", "Ge", "Ge", "Ge", "Ge", "Si", "Ge", "Ge", "Ge", "Ge", "Si", "Ge"], "positions_A": [[0.009, 0.004, 0.742], [1.916, 7.752, 2.106], [1.929, 1.935, 3.45], [0.004, 1.931, 4.838], [0.008, 7.757, 6.209], [1.914, 0.023, 7.577], [1.923, 1.935, 8.926], [0.039, 1.933, 10.383], [0.029, 3.877, 0.716], [1.915, 3.886, 2.106], [1.925, 5.823, 3.456], [0.036, 5.825, 4.859], [0.028, 3.879, 6.182], [1.913, 3.855, 7.576], [1.949, 5.822, 8.947], [7.741, 5.827, 10.388], [3.873, 7.737, 0.721], [5.844, 0.025, 2.086], [5.829, 1.915, 3.477], [3.876, 1.93, 4.786], [3.872, 0.003, 6.202], [5.844, 7.73, 7.573], [5.835, 1.914, 8.953], [3.842, 1.932, 10.324], [3.849, 3.903, 0.692], [5.844, 3.853, 2.086], [5.833, 5.845, 3.484], [3.844, 5.826, 4.806], [3.848, 3.874, 6.173], [5.844, 3.91, 7.571], [5.81, 5.844, 8.975], [3.895, 5.829, 10.332], [0.009, 0.004, 11.786], [1.916, 7.752, 13.15], [1.929, 1.935, 14.494], [0.004, 1.931, 15.882], [0.029, 3.877, 11.76], [1.915, 3.886, 13.15], [1.925, 5.823, 14.5], [0.036, 5.825, 15.902], [3.873, 7.737, 11.765], [5.844, 0.025, 13.13], [5.829, 1.915, 14.52], [3.876, 1.93, 15.829], [3.849, 3.903, 11.736], [5.844, 3.853, 13.129], [5.833, 5.845, 14.528], [3.844, 5.826, 15.85], [7.728, 7.757, 17.305], [1.935, 0.026, 18.729], [1.929, 1.944, 20.142], [0.017, 1.941, 21.569], [7.757, 0.001, 22.955], [1.912, 7.754, 24.362], [1.933, 1.935, 25.809], [7.746, 1.938, 27.242], [7.758, 3.879, 17.286], [1.934, 3.852, 18.728], [1.931, 5.815, 20.141], [7.724, 5.819, 21.569], [7.73, 3.88, 22.972], [1.914, 3.883, 24.364], [1.933, 5.823, 25.809], [7.755, 5.82, 27.241], [3.91, 7.757, 17.308], [5.824, 7.734, 18.728], [5.827, 1.914, 20.113], [3.86, 1.941, 21.522], [3.879, 0.001, 22.955], [5.845, 0.005, 24.363], [5.826, 1.966, 25.78], [3.892, 1.937, 27.232], [3.879, 3.879, 17.288], [5.824, 3.906, 18.727], [5.829, 5.843, 20.114], [3.913, 5.819, 21.522], [3.91, 3.879, 22.972], [5.845, 3.875, 24.364], [5.826, 5.793, 25.779], [3.883, 5.82, 27.232], [7.728, 7.757, 28.688], [1.935, 0.026, 30.111], [1.929, 1.944, 31.524], [0.017, 1.941, 32.952], [7.758, 3.879, 28.669], [1.934, 3.852, 30.11], [1.931, 5.815, 31.524], [7.724, 5.819, 32.952], [3.91, 7.757, 28.69], [5.824, 7.734, 30.11], [5.827, 1.914, 31.495], [3.86, 1.941, 32.904], [3.879, 3.879, 28.671], [5.824, 3.906, 30.11], [5.829, 5.843, 31.497], [3.913, 5.819, 32.904]]}, "superlattice_after_relaxing": {"cell_A": [[7.758, 0.0, 0.0], [0.0, 7.758, 0.0], [0.0, 0.0, 33.639]], "symbols": ["Si", "Si", "Si", "Si", "Si", "Si", "Si", "Ge", "Si", "Si", "Si", "Si", "Si", "Si", "Ge", "Ge", "Ge", "Si", "Si", "Si", "Ge", "Si", "Ge", "Ge", "Ge", "Ge", "Ge", "Si", "Ge", "Ge", "Si", "Si", "Si", "Si", "Si", "Si", "Si", "Si", "Si", "Si", "Ge", "Si", "Si", "Si", "Ge", "Ge", "Ge", "Si", "Ge", "Ge", "Si", "Ge", "Si", "Ge", "Ge", "Ge", "Ge", "Ge", "Ge", "Ge", "Si", "Ge", "Ge", "Ge", "Ge", "Si", "Ge", "Ge", "Ge", "Ge", "Ge", "Ge", "Ge", "Ge", "Si", "Ge", "Ge", "Si", "Ge", "Ge", "Ge", "Ge", "Si", "Ge", "Ge", "Ge", "Ge", "Ge", "Ge", "Si", "Ge", "Ge", "Ge", "Ge", "Si", "Ge"], "positions_A": [[0.003, 0.006, 0.73], [1.906, 7.757, 2.106], [1.92, 1.935, 3.457], [0.005, 1.932, 4.853], [0.007, 7.754, 6.215], [1.913, 0.022, 7.582], [1.92, 1.935, 8.931], [0.04, 1.934, 10.396], [0.025, 3.875, 0.699], [1.906, 3.881, 2.104], [1.921, 5.823, 3.452], [0.037, 5.825, 4.861], [0.027, 3.881, 6.188], [1.912, 3.857, 7.58], [1.948, 5.822, 8.954], [7.741, 5.827, 10.402], [3.877, 7.765, 0.747], [5.852, 0.03, 2.097], [5.837, 1.915, 3.49], [3.873, 1.93, 4.786], [3.87, 0.002, 6.204], [5.843, 7.729, 7.578], [5.836, 1.915, 8.96], [3.839, 1.933, 10.329], [3.853, 3.875, 0.713], [5.853, 3.846, 2.092], [5.835, 5.844, 3.485], [3.842, 5.826, 4.804], [3.846, 3.875, 6.175], [5.843, 3.912, 7.576], [5.81, 5.845, 8.984], [3.894, 5.828, 10.337], [0.011, 0.004, 11.804], [1.923, 7.751, 13.167], [1.94, 1.934, 14.513], [-0.003, 1.927, 15.859], [0.031, 3.878, 11.78], [1.922, 3.887, 13.169], [1.935, 5.825, 14.523], [0.03, 5.828, 15.894], [3.87, 7.736, 11.767], [5.836, 0.023, 13.136], [5.816, 1.911, 14.524], [3.881, 1.928, 15.866], [3.847, 3.905, 11.741], [5.836, 3.854, 13.139], [5.823, 5.847, 14.537], [3.849, 5.829, 15.89], [7.745, 7.765, 17.283], [1.933, 0.034, 18.733], [1.928, 1.949, 20.137], [0.012, 1.943, 21.557], [7.756, -0.0, 22.941], [1.912, 7.754, 24.35], [1.933, 1.935, 25.803], [7.745, 1.94, 27.241], [7.762, 3.87, 17.244], [1.933, 3.844, 18.705], [1.929, 5.809, 20.123], [7.721, 5.817, 21.552], [7.728, 3.881, 22.961], [1.914, 3.884, 24.353], [1.933, 5.823, 25.803], [7.753, 5.818, 27.24], [3.892, 7.762, 17.292], [5.826, 7.735, 18.697], [5.828, 1.914, 20.087], [3.865, 1.944, 21.507], [3.881, -0.001, 22.939], [5.846, 0.004, 24.353], [5.828, 1.968, 25.772], [3.895, 1.939, 27.229], [3.875, 3.873, 17.252], [5.825, 3.904, 18.695], [5.831, 5.843, 20.086], [3.917, 5.816, 21.5], [3.914, 3.881, 22.959], [5.846, 3.876, 24.354], [5.828, 5.791, 25.772], [3.887, 5.818, 27.228], [7.721, 7.756, 28.687], [1.937, 0.023, 30.095], [1.932, 1.928, 31.515], [0.033, 1.931, 32.952], [7.758, 3.88, 28.678], [1.937, 3.854, 30.122], [1.934, 5.829, 31.528], [7.732, 5.829, 32.964], [3.918, 7.756, 28.686], [5.824, 7.733, 30.123], [5.826, 1.913, 31.514], [3.847, 1.929, 32.914], [3.881, 3.88, 28.676], [5.822, 3.907, 30.125], [5.828, 5.845, 31.518], [3.908, 5.831, 32.925]]}, "run_times": ["r²SCAN+rVV10 relaxation of a strained layer in VASP, 2 runs (32 atoms): 855 to 1,834 s each on 16 vCPUs (AMD EPYC, Intel Xeon).", "r²SCAN and HSE06 levels of a strained layer in VASP, 2 runs (32 atoms): 1,470 to 2,427 s each on 16 vCPUs (AMD EPYC).", "r²SCAN levels of a strained layer, without and with spin–orbit coupling, in VASP, 2 runs (32 atoms): 382 to 1,945 s each on 16 vCPUs (AMD EPYC).", "r²SCAN relaxation of the superlattice in VASP (96 atoms): 750 s on 60 vCPUs (Intel Xeon)."]}